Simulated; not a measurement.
{"formula": "Ce3In", "space_group": "Pm-3m", "property": "vacancy", "of": {"defect": "In vacancy", "charge": 0}, "method": {"name": "r²SCAN supercell, relaxed in a fixed cell", "program": "dft", "known_error": "In 25 pure metals the vacancy's energy was 0.3 eV from the measured one on average and up to 1.1 eV off; no alloy or metallic compound was checked, and of magnetic compounds only two oxides, whose O vacancies were 0.3 and 0.9 eV too high."}, "notes": ["It is in a ferromagnetic supercell of 48 atoms that repeats every 12.0 Å.", "Without a U, a semilocal functional misjudges the 4f shell of Ce. So a vacancy that changes the number of 4f electrons may be 1 eV or more off, and in an oxide one that adds to them is probably too cheap.", "In the compound the chemical potential of In is at most its element's, and wherever it is lower, the vacancy costs less by as much.", "The remaining notes are on the crystal's structure and ground state.", "r²SCAN leaves the 4f electron of trivalent Ce at the Fermi level, which can make an insulator a metal. A partly filled 4f shell has several states in r²SCAN, and a calculation can end in one that is up to 0.1 eV per atom above the lowest.", "r²SCAN can give a metal moments that are too large, or that the real one lacks, and can choose the wrong order."], "caution": "Some of these results are doubtful; see the notes after them.", "values": {"formation_energy_with_its_atom_put_in_its_element_eV": 3.17, "the_same_with_no_atom_moved_eV": 3.17, "element_as": "tetragonal In (space group I4/mmm)", "change_of_net_moment_muB": 2.7}, "structure": {"cell": {"a": 4.897}, "sites": [["Ce", "3c", 0, 0.5, 0.5], ["In", "1a", 0, 0, 0]], "relaxed_in": "r²SCAN", "starting_structure": "a calculated one from the Materials Project"}, "ground_state": {"method": "r²SCAN", "program": "dft", "energy_above_hull_meV_per_atom": 0, "magnetic_order": "ferromagnetic"}, "notes_on_the_results": {"notes": ["Relaxing moves the nearest atoms: 12 Ce by under 0.01 Å.", "A learned potential (PET-OMat) gave DFT its first guess. It finds the crystal itself ready to distort, which may be its own error, so it didn't look for other minima, and one may be lower."]}, "run_times": {"this_property": ["The learned potential PET-OMat, relaxations of a supercell with a vacancy (47 atoms, 1 defect position): 15 s on 16 vCPUs (Intel Xeon).", "r²SCAN relaxation in a fixed cell, 2 runs (18 k-points, spin-polarised, 3 steps): 3.2 min (47 atoms) and 3.7 min (48 atoms) on 16 vCPUs (Intel Xeon).", "r²SCAN single point, 2 runs (4 atoms, spin-polarised): 24 s (216 k-points) and 2.9 min (1,500 k-points) on 4 vCPUs (Intel Xeon).", "r²SCAN single point, 2 runs (47 atoms, spin-polarised): 3.0 min (18 k-points) and 20 min (5×5×5 k-mesh) on 16 vCPUs (Intel Xeon).", "Together these used 8.4 vCPU-hours.", "Its runs, timed or not, include those on the perfect crystal, but not any shared ones behind its element's energy."]}}